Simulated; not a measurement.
{"formula": "Li4YNp3Se8", "space_group": "R-3m", "property": "magnetic ground state among collinear orders", "method": {"name": "r²SCAN", "program": "dft", "known_error": "On compounds of Ce, Yb and the actinides in our tests, it told rightly whether a magnet has a net moment or is an antiferromagnet in 29 of 41, and gave moments to 30 of 43 that have no magnetic order."}, "notes": ["The moments are spins alone, and a site's is that within a sphere whose radius is about 0.4 of its atom's shortest bond.", "A label such as Se1 counts that element's sites, in the structure's order.", "The values with spin–orbit coupling rest on a further run, with no atom moved and the spins started along c. All the others leave it out. A small change in an actinide's spin doesn't show that the coupling matters little.", "A partly filled 5f shell has several states in r²SCAN, and a calculation can end in one that is up to 0.1 eV per atom above the lowest, with another gap and another ranking of the magnetic orders.", "The moments on neptunium are the spins alone, without the orbital moment, which opposes the spin and is usually as large or larger. The real moments on neptunium, and their order, may be quite different, or they may vanish.", "r²SCAN puts the filled 5f levels of neptunium too high and the empty ones too low, so the real gap may be much wider than r²SCAN's.", "The ground state's two gaps alone don't show whether spin–orbit coupling has inverted the bands.", "With spin–orbit coupling a gap in r²SCAN is usually too narrow, unless the bands are inverted, so it needn't be nearer the real one than the gap without."], "caution": "Some of these results are doubtful; see the notes after them.", "structure": {"cell": {"a": 8.312, "c": 19.537}, "sites": [["Li", "3a", 0, 0, 0], ["Li", "9e", 0.5, 0, 0], ["Y", "3b", 0, 0, 0.5], ["Np", "9d", 0.5, 0, 0.5], ["Se", "6c", 0, 0, 0.2529], ["Se", "18h", 0.1637, 0.8363, 0.5849]], "relaxed_in": "r²SCAN", "starting_structure": "a calculated one from the Alexandria database"}, "values": {"magnetic_order": "ferromagnetic", "kind_of_order_is_decided_in_this_method": false, "net_moment_μB_per_formula_unit": 12.0, "magnetisation_T": 0.36, "site_moments_μB": {"Np": 3.73, "Se1": -0.03}, "with_spin_orbit": {"sizes_of_spin_moments_μB": {"Np": 3.59}, "net_spin_moment_μB_per_formula_unit": 11.64}, "without_it_on_the_same_k_points": {"sizes_of_spin_moments_μB": {"Np": 3.73}, "net_spin_moment_μB_per_formula_unit": 12.0}}, "ground_state": {"method": "r²SCAN", "program": "dft", "energy_above_hull_meV_per_atom": 11}, "notes_on_the_results": {"notes": ["By their coarse meshes of k-points, the list's energies can be several meV off.", "The magnetic order is undecided, since the lowest states are too close to rank with confidence. One of them has opposed spins and no net moment, and the values are for another.", "This is the lowest state found from seven collinear starts. The list's distances and energies, per Np, are from rougher runs with fewer k-points, on the structure relaxed from parallel spins. With the full k-points, and relaxed only where that promised a gain, the best other state lies 0.5 meV per Np higher. The gap depends on the order: in r²SCAN and on the same k-points, another state, with opposed spins and no net moment, has a gap that is 0.17 eV wider. In the rougher runs, an opposed order at +2.1 meV per Np has a gap in r²SCAN that is 0.36 eV wider than parallel spins'. The list leaves out further states, from +11.7 up."]}}